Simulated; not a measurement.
{"formula": "SrCa5", "space_group": "Amm2", "property": "relaxed structure and formation energy", "method": {"name": "r²SCAN", "program": "dft", "known_error": "On alloys and other crystals with few anions or none in our tests, it missed measured formation enthalpies by 0.05 eV per atom and volumes by 1.5% on average. Its competing phases and elements may have used any of our builds. Put on one zero, their energies agreed within 0.13 meV per atom in nine of ten, but about one magnetic run in fifty ended in another state."}, "notes": ["A learned potential took the relaxation's first steps, and DFT finished it. No distortion of lower symmetry was looked for, except any that an order of spins or orbitals brings, so the crystal may be unstable against one.", "The hull is built from a list of measured and predicted phases of these elements, in the same method. Most of those were relaxed by a learned potential and then loosely by DFT, which in a few left the potential's cell as it was.", "The states at the Fermi level are averaged over about 0.1 eV.", "A label such as Ca1 counts that element's sites, in the structure's order.", "The formation energy is relative to fcc Sr (ferromagnetic in r²SCAN, unlike the real metal; the moments lower that metal by about 8 meV per Sr atom) and fcc Ca."], "caution": "Some of these results are doubtful; see the notes after them.", "values": {"formation_energy_eV_per_atom": -0.009, "energy_above_hull_meV_per_atom": 0, "cohesive_energy_eV_per_atom": 2.04, "band_gap_eV": 0.0, "states_at_fermi_level_per_eV_per_atom": 0.46, "unenhanced_sommerfeld_coefficient_mJ_per_K2_per_mol_of_atoms": 1.07, "density_g_per_cm3": 1.76, "volume_Å3_per_atom": 45.26, "magnetic_order": "ferromagnetic", "kind_of_order_is_decided_in_this_method": false, "net_moment_μB_per_formula_unit": 0.11, "dimensions_of_bonding": 3, "is_polar": true, "nearest_neighbours_Å": {"Ca–Ca": 3.91, "Sr–Sr": 4.0}, "neighbours": {"Sr": "2 Sr at 4.00 Å and 10 Ca (6 at 4.01, 2 at 4.05 and 2 at 4.06 Å) [anticuboctahedron]", "Ca1": "10 Ca at 3.91 to 4.00 Å and 2 Sr at 4.05 Å [anticuboctahedron]", "Ca2": "10 Ca (2 at 3.91, 2 at 3.96 and 6 at 4.00 Å) and 2 Sr at 4.06 Å [anticuboctahedron]", "Ca3": "10 Ca (2 at 3.99, 6 at 4.00 and 2 at 4.08 Å) and 2 Sr at 4.01 Å [anticuboctahedron]", "Ca4": "8 Ca at 3.96 to 4.08 Å and 4 Sr at 4.01 Å [anticuboctahedron]", "Ca5": "12 Ca at 3.96 to 4.00 Å [anticuboctahedron]"}, "lowest_mixture_of_other_formulas": [{"formula": "Ca", "share_of_atoms": 0.75}, {"formula": "Sr2Ca", "space_group": "P-3m1", "share_of_atoms": 0.25, "formation_energy_eV_per_atom": -0.01, "structure_is_from": "our own calculations"}], "energy_above_that_mixture_meV_per_atom": -6}, "structure": {"cell": {"a": 6.511, "b": 4.003, "c": 20.836}, "sites": [["Sr", "2a", 0, 0, 0], ["Ca", "2a", 0, 0, 0.3308], ["Ca", "2a", 0, 0, 0.6694], ["Ca", "2b", 0.5, 0, 0.1125], ["Ca", "2b", 0.5, 0, 0.4419], ["Ca", "2b", 0.5, 0, 0.778]], "relaxed_in": "r²SCAN", "before_relaxation": {"source": "a calculated one from the Alexandria database", "space_group": "Amm2", "cell": {"a": 6.567, "b": 3.924, "c": 20.559}, "sites": [["Sr", "2a", 0, 0, 0], ["Ca", "2a", 0, 0, 0.3303], ["Ca", "2a", 0, 0, 0.6696], ["Ca", "2b", 0.5, 0, 0.1119], ["Ca", "2b", 0.5, 0, 0.4409], ["Ca", "2b", 0.5, 0, 0.7768]]}}, "notes_on_the_results": {"notes": ["Another structure of this formula, one from Alexandria in space group Pmmn, lies 19 meV per atom above the crystal.", "The magnetic order is undecided, since a rougher run with opposed spins, which are slight within the atomic spheres, ended near or below parallel spins and wasn't followed up. DFT often gives a metal weak moments that the real one lacks, so this one's may not be real."]}, "run_times": {"relaxation_and_ground_state": ["The learned potential PET-MAD, first guess at the structure, which DFT may not use (6 atoms): 11 s on 4 vCPUs (AMD EPYC).", "r²SCAN single point, 13 runs (6 atoms): from 13 s (120 k-points, light settings) to 3.7 min (120 k-points, spin-polarised, light settings) on 4 vCPUs (Intel Xeon), summing to 18 min.", "r²SCAN relaxation, 7 runs (6 atoms): from 13 s (162 k-points, 6 steps) to 32 s (336 k-points, spin-polarised, 3 steps) on 16 vCPUs (AMD EPYC), summing to 2.3 min.", "r²SCAN single point with band energies (6 atoms, 336 k-points, bands at 174 k-points, spin-polarised): 74 s on 16 vCPUs (Intel Xeon).", "Together these used 2.2 vCPU-hours."]}}